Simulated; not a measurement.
{"formula": "YPO4", "space_group": "I4_1/amd", "property": "the electronic and static permittivities, Born charges and optical vibrations at Γ", "method": {"name": "the dielectric response, starting from the crystal as relaxed in HSE06+D3", "program": "our DFT code", "run_in": "HSE06+D3", "as_run": ["Our DFT code calculated the response to a field and the vibrations at Γ by perturbation theory in HSE06+D3, for the relaxed crystal."], "by_quantity": ["birefringence: HSE06+D3, of the electrons alone, at long wavelengths; in size", "refractive index: HSE06+D3, of the electrons alone, at long wavelengths"], "in_general": "Perturbation theory gives the electronic permittivity and, except in most magnets, the Born charges. Where it can't take the ground state's functional, another stands in. Harmonic vibrations give the ions' part. Against measurements, r²SCAN's electronic permittivity was typically 5% off (HSE06's 2%), at worst 31% high or 66% low, and the top frequency 3%. Across 120 crystals, r²SCAN's static permittivity was typically 4% off below 20, and 21% above. Our DFT code gives the electrons' response and force constants. A repeat uses VASP. Our own scripts take slopes where runs give only forces or Berry phases, impose symmetry and sum rules, find the modes, and apply Gonze and Lee's formulas."}, "notes": ["Our DFT code calculated the response to a field and the vibrations at Γ by perturbation theory in HSE06+D3, for the relaxed crystal."], "values": {"electronic_permittivity": 3.02, "static_permittivity": 8.3, "refractive_index": 1.739, "birefringence": 0.094, "lowest_optical_vibration_at_Γ_in_cm⁻¹": 112, "highest_vibration_at_Γ_without_the_longitudinal_shift_in_cm⁻¹": 1090, "highest_vibration_at_Γ_with_the_longitudinal_shift_in_cm⁻¹": 1218}, "structure": {"origin_choice": 2, "cell": {"a": 6.849, "c": 5.987}, "sites": [["Y", "4a", 0, 0.75, 0.125], ["P", "4b", 0, 0.25, 0.375], ["O", "16h", 0, 0.0749, 0.2153]], "relaxed_in": "HSE06+D3", "starting_structure": "a measured one from the Crystallography Open Database"}, "notes_on_the_results": {"notes": ["Electronic permittivity ε∞, with the ions held: 2.91 in the plane of a and b and 3.25 along c, with a mean of 3.02. Well below the gap and above the vibrations, the mean gives a refractive index of 1.739, and the birefringence is 0.094, with the higher index for a field along c.", "Born charges in e, as means over directions: Y +3.90, P +3.73 (principal values +3.41, +3.41 and +4.37), O −1.91 (principal values −2.88, −1.78 and −1.05).", "Static permittivity, with the ions free and the cell held: 7.91 in the plane of a and b and 9.00 along c, with a mean of 8.27. Of the 5.25 that the ions add to the mean, 2.42 comes from the vibration at 227 cm⁻¹ (kinetic energy 47% Y, 42% O and 11% P), 1.58 from that at 306 cm⁻¹ (49% Y and 45% O) and 0.49 from that at 1019 cm⁻¹ (59% O and 41% P). The polar vibrations' mean frequency, weighted by what each adds and taken over inverse squares, is 279 cm⁻¹.", "Optical vibrations at Γ, without the longitudinal shift, run from 112 to 1090 cm⁻¹, and number 33. The lowest one's kinetic energy is 100% O, and the highest one's 55% O and 45% P. With the field that a long polar wave brings, the highest frequency in any direction is 1218 cm⁻¹."]}, "run_times": {"this_calculation": ["Our DFT code, HSE06+D3 DFPT Γ-point phonons with their ground state (12 atoms, 4×4×4 k-mesh): 2.3 min on 16 vCPUs (AMD EPYC).", "Our DFT code, HSE06 single point (12 atoms, 3×3×3 k-mesh): 8 s on 16 vCPUs (AMD EPYC).", "Our DFT code, HSE06 DFPT permittivity and Born charges with their ground state (12 atoms, 3×3×3 k-mesh, 4×4×4 k-mesh for the field's response in a reduced basis, 3×3×3 k-mesh for the exact exchange in that response): 5.1 min on 16 vCPUs (AMD EPYC).", "Together these used 2.0 vCPU-hours."]}}